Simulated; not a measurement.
{"material": "amorphous Al₀.₇Ga₀.₃O₁.₀₉N₀.₂₇ on Ge", "family": "amorphous insulators on silicon, germanium and other cubic channels", "design": {"channel": "Ge", "host": "Al", "guest": "Ga", "share": 0.3, "nitrogen": 0.2}, "what": "one periodic stack of amorphous Al₀.₇Ga₀.₃O₁.₀₉N₀.₂₇ and Ge(001), with two interfaces", "formula": "Al47Ga20Ge88N21O85", "method": "A stack is periodic, with two abrupt interfaces on Ge(001), and has no native oxide, interlayer, hydrogen or fixed charge. The insulator has just enough extra anions to take the electrons of the faces' cut bonds. The insulator was melted and quenched between the faces by the learned potential PET-MAD, with every mass set to 25 u, under restraints that keep the channel whole, its back bonds free of anions, the anions apart and the film unpolarised. Then r²SCAN relaxed it for up to about eight steps at one k-point, with the channel's inner planes held, and lined up the two sides by the potentials at their atoms. The insulator's edges are medians over 6 cells of the glass alone, which PET-MAD quenched and r²SCAN relaxed. They are from PBE0 with 1/ε∞ of exact exchange, in one snapshot of PET-MAD's zero-point and 300 K vibrations. The channel's edges are HSE06's at r²SCAN's lattice, with the valence edge raised as spin–orbit coupling raises r²SCAN's. The code is our DFT code, but for the channel's lattice and spin–orbit shift and the glass's ε∞, which are VASP's.", "check_against_measurements": {"summary": "This method failed its check, against internal photoemission from one group on 12 channels and photoemission from seven groups on silicon. Between channels, a change in the insulator's conduction edge over the channel's valence edge was 0.68 eV off (root mean square), where 0.5 was allowed and predicting no change gives 0.70. A change of insulator was 0.69 eV off for electrons, against 0.64, and 0.87 for holes, against 0.92. Without silica, both were about twice as far off as predicting no change. Against internal photoemission, the conduction edges of insulators other than silica lay 0.5 eV too low on silicon, on average, and 0.5 eV too high on germanium. Barriers for holes were 0.7 eV too high on average, and Al₂O₃'s and HfO₂'s on silicon 0.9 to 2.3 eV too high. Nine of the alloy channels weren't compared, SiGe among them. The channel's gap, which the barrier for electrons subtracts, is unchecked, as are the density, the permittivity and the bonds.", "properties": {}}, "caveats": ["The potential feels no long-range field, and it sets where the ions near the interface end up, and so the interface's dipole. Melting eight pairs again in r²SCAN moved their mean barriers by up to 0.7 eV, and the standard errors leave that out.", "A stack has a gap if r²SCAN gives it over 0.3 eV at its one k-point. The others are averaged in, and the mean is unsound if they are the majority.", "By our own rule, a cell is partly crystallised if its cations' strongest Bragg peak is over half a perfect crystal's. Glassy ones have 0.15 to 0.4 of it, and some lie between.", "The hybrid's gaps of these glasses can miss those of real films by about 2 eV either way. Silica's is 9.9 eV against a measured 8.9 (Afanas'ev and Stesmans, 2000)."], "against_photoemission": "This very pair wasn't compared. In the check's Al₂O₃ on Ge, the insulator's conduction edge over the channel's valence edge is 0.58 eV above one group's measured value, and the barrier for holes is 0.48 eV above what follows from that group's gap of the insulator. Nitrogen moves the valence edge, and this design may miss by another amount.", "this_stack": {"electron_barrier_ev": 0.679, "hole_barrier_ev": 3.632, "r2scan_gap_at_one_k_point_ev": 0.667}, "mean_of_all_stacks": {"electron_barrier_ev": 1.652, "hole_barrier_ev": 2.66, "percent_with_a_gap": 70.0}, "partly_crystallised": false, "strongest_bragg_peak_of_the_cations": 0.179, "mean_atom_of_the_channel_faces": {"bonds_to_insulator_anions": 2.062, "bonds_to_insulator_cations": 0.125, "bonds_along_the_face": 0.0, "share_with_under_four_bonds": 0.0}, "largest_force_left_ev_angstrom": 0.099, "quench_ps": 14.4, "structure_from_learned_potential": {"lattice_angstrom": [[11.361, 0.0, 0.0], [0.0, 11.361, 0.0], [0.0, 0.0, 32.745]], "sites_fractional": [["Ge", 0.0041, 0.0355, 0.4441], ["Ge", 0.2047, 0.2542, 0.4441], ["Ge", 0.0249, 0.5333, 0.4232], ["Ge", 0.2406, 0.7428, 0.4294], ["Ge", 0.5089, 0.0328, 0.4481], ["Ge", 0.7405, 0.2676, 0.436], ["Ge", 0.5315, 0.532, 0.4342], ["Ge", 0.744, 0.7359, 0.4313], ["Ge", 0.1268, 0.3778, 0.3868], ["Ge", 0.3617, 0.1356, 0.4007], ["Ge", 0.1202, 0.8936, 0.3963], ["Ge", 0.3886, 0.6356, 0.3899], ["Ge", 0.621, 0.3846, 0.3891], ["Ge", 0.8755, 0.1398, 0.3942], ["Ge", 0.6247, 0.8937, 0.3976], ["Ge", 0.8793, 0.6393, 0.3845], ["Ge", 0.9999, 0.2522, 0.3468], ["Ge", 0.252, 0.0062, 0.3508], ["Ge", 0.0083, 0.7653, 0.3467], ["Ge", 0.2609, 0.5044, 0.3475], ["Ge", 0.4944, 0.249, 0.3504], ["Ge", 0.7539, 0.0064, 0.3505], ["Ge", 0.5095, 0.7632, 0.3485], ["Ge", 0.7531, 0.5026, 0.3464], ["Ge", 0.125, 0.125, 0.3036], ["Ge", 0.375, 0.375, 0.3036], ["Ge", 0.125, 0.625, 0.3036], ["Ge", 0.375, 0.875, 0.3036], ["Ge", 0.625, 0.125, 0.3036], ["Ge", 0.875, 0.375, 0.3036], ["Ge", 0.625, 0.625, 0.3036], ["Ge", 0.875, 0.875, 0.3036], ["Ge", 0.0, 0.0, 0.2602], ["Ge", 0.25, 0.25, 0.2602], ["Ge", 0.0, 0.5, 0.2602], ["Ge", 0.25, 0.75, 0.2602], ["Ge", 0.5, 0.0, 0.2602], ["Ge", 0.75, 0.25, 0.2602], ["Ge", 0.5, 0.5, 0.2602], ["Ge", 0.75, 0.75, 0.2602], ["Ge", 0.125, 0.375, 0.2168], ["Ge", 0.375, 0.125, 0.2168], ["Ge", 0.125, 0.875, 0.2168], ["Ge", 0.375, 0.625, 0.2168], ["Ge", 0.625, 0.375, 0.2168], ["Ge", 0.875, 0.125, 0.2168], ["Ge", 0.625, 0.875, 0.2168], ["Ge", 0.875, 0.625, 0.2168], ["Ge", 0.0, 0.25, 0.1735], ["Ge", 0.25, 0.0, 0.1735], ["Ge", 0.0, 0.75, 0.1735], ["Ge", 0.25, 0.5, 0.1735], ["Ge", 0.5, 0.25, 0.1735], ["Ge", 0.75, 0.0, 0.1735], ["Ge", 0.5, 0.75, 0.1735], ["Ge", 0.75, 0.5, 0.1735], ["Ge", 0.125, 0.125, 0.1301], ["Ge", 0.375, 0.375, 0.1301], ["Ge", 0.125, 0.625, 0.1301], ["Ge", 0.375, 0.875, 0.1301], ["Ge", 0.625, 0.125, 0.1301], ["Ge", 0.875, 0.375, 0.1301], ["Ge", 0.625, 0.625, 0.1301], ["Ge", 0.875, 0.875, 0.1301], ["Ge", 0.0035, 0.9973, 0.0836], ["Ge", 0.2561, 0.2455, 0.0846], ["Ge", 0.0066, 0.4975, 0.085], ["Ge", 0.2428, 0.755, 0.0867], ["Ge", 0.5088, 0.9954, 0.0875], ["Ge", 0.7501, 0.2523, 0.088], ["Ge", 0.5008, 0.5039, 0.0871], ["Ge", 0.755, 0.7462, 0.0852], ["Ge", 0.1373, 0.376, 0.0408], ["Ge", 0.397, 0.1247, 0.0435], ["Ge", 0.1326, 0.8741, 0.0363], ["Ge", 0.3748, 0.635, 0.0473], ["Ge", 0.6345, 0.3844, 0.0456], ["Ge", 0.8766, 0.1332, 0.0453], ["Ge", 0.6313, 0.8725, 0.0434], ["Ge", 0.8903, 0.6308, 0.0407], ["Ge", 0.992, 0.2647, 0.0009], ["Ge", 0.3003, 0.9797, 0.0002], ["Ge", 0.0314, 0.7183, 0.9904], ["Ge", 0.2797, 0.4975, 0.0007], ["Ge", 0.5012, 0.2793, 0.0008], ["Ge", 0.7559, 0.0052, 0.0035], ["Ge", 0.4858, 0.7647, 0.0026], ["Ge", 0.7856, 0.4792, 0.0024], ["Al", 0.9896, 0.9318, 0.6525], ["O", 0.4362, 0.941, 0.7398], ["N", 0.9919, 0.4624, 0.469], ["Ga", 0.2816, 0.193, 0.6967], ["N", 0.8103, 0.6381, 0.7568], ["Al", 0.4444, 0.8133, 0.7704], ["Al", 0.7628, 0.7873, 0.8693], ["Al", 0.1693, 0.7379, 0.7419], ["Al", 0.5312, 0.984, 0.8378], ["O", 0.8138, 0.9106, 0.5461], ["Al", 0.5362, 0.4773, 0.846], ["O", 0.4262, 0.584, 0.8322], ["O", 0.7903, 0.9112, 0.902], ["N", 0.2023, 0.1695, 0.8811], ["Al", 0.7108, 0.7436, 0.7296], ["Al", 0.9977, 0.6785, 0.8815], ["Al", 0.4999, 0.6636, 0.5659], ["O", 0.1806, 0.4472, 0.6047], ["O", 0.8958, 0.9894, 0.4814], ["N", 0.3148, 0.7227, 0.7651], ["O", 0.5693, 0.2789, 0.9517], ["O", 0.409, 0.5338, 0.5762], ["O", 0.5678, 0.1835, 0.7467], ["O", 0.1748, 0.0077, 0.8105], ["Al", 0.5234, 0.0583, 0.7186], ["Ga", 0.1392, 0.3049, 0.8643], ["Al", 0.1095, 0.4991, 0.8256], ["N", 0.2433, 0.3651, 0.6978], ["O", 0.7657, 0.8881, 0.7329], ["Ga", 0.1898, 0.1197, 0.7691], ["O", 0.4702, 0.4835, 0.48], ["Al", 0.513, 0.4806, 0.6143], ["Ga", 0.3911, 0.4551, 0.7006], ["Ga", 0.4908, 0.7189, 0.6664], ["Al", 0.0681, 0.2084, 0.5317], ["O", 0.3693, 0.6124, 0.6789], ["N", 0.3967, 0.8728, 0.973], ["N", 0.0364, 0.3583, 0.827], ["Al", 0.6913, 0.68, 0.8036], ["O", 0.551, 0.6399, 0.6195], ["Ga", 0.7154, 0.2679, 0.8411], ["O", 0.0076, 0.7806, 0.6423], ["O", 0.5066, 0.2823, 0.5302], ["O", 0.0502, 0.7914, 0.7726], ["N", 0.9985, 0.7619, 0.5524], ["O", 0.2304, 0.1928, 0.6405], ["O", 0.6802, 0.0568, 0.9608], ["O", 0.2116, 0.8252, 0.6987], ["O", 0.0407, 0.1887, 0.7592], ["Al", 0.0447, 0.9121, 0.809], ["O", 0.9446, 0.1346, 0.5473], ["Al", 0.7064, 0.2435, 0.7257], ["N", 0.605, 0.9446, 0.5944], ["Al", 0.8442, 0.5115, 0.9051], ["Al", 0.9437, 0.0786, 0.7424], ["Al", 0.3216, 0.94, 0.6987], ["Ga", 0.9886, 0.6264, 0.6599], ["Ga", 0.6415, 0.394, 0.9252], ["N", 0.2405, 0.3377, 0.4897], ["O", 0.3821, 0.3766, 0.9963], ["Ga", 0.1648, 0.5554, 0.9202], ["Al", 0.9208, 0.9048, 0.9353], ["N", 0.4618, 0.4738, 0.7501], ["Al", 0.8897, 0.4131, 0.5076], ["N", 0.4697, 0.9733, 0.4996], ["Al", 0.6356, 0.2368, 0.5074], ["N", 0.018, 0.3652, 0.5409], ["O", 0.0643, 0.9653, 0.9246], ["Ga", 0.7546, 0.8771, 0.5975], ["O", 0.9651, 0.9927, 0.6999], ["Ga", 0.5031, 0.9854, 0.636], ["O", 0.9733, 0.7577, 0.9394], ["O", 0.1936, 0.5074, 0.7791], ["Al", 0.9562, 0.307, 0.7847], ["O", 0.4097, 0.0888, 0.6824], ["Al", 0.1451, 0.8596, 0.8948], ["O", 0.0101, 0.6199, 0.8281], ["Al", 0.9221, 0.8399, 0.5077], ["O", 0.836, 0.6596, 0.885], ["Al", 0.3501, 0.87, 0.5178], ["Al", 0.1376, 0.7441, 0.5149], ["O", 0.3194, 0.2143, 0.7656], ["O", 0.5306, 0.4956, 0.8995], ["O", 0.3142, 0.5375, 0.9458], ["O", 0.1986, 0.4656, 0.8714], ["O", 0.8389, 0.5569, 0.6753], ["O", 0.5384, 0.6547, 0.9688], ["O", 0.966, 0.4195, 0.7428], ["Al", 0.9014, 0.6473, 0.5706], ["O", 0.6724, 0.4652, 0.6228], ["O", 0.7869, 0.7096, 0.6048], ["O", 0.6492, 0.5327, 0.8119], ["O", 0.9255, 0.9961, 0.7882], ["Ga", 0.1415, 0.115, 0.9309], ["Al", 0.8352, 0.5029, 0.7282], ["O", 0.6888, 0.1432, 0.8739], ["O", 0.7151, 0.4011, 0.7377], ["O", 0.4213, 0.7917, 0.5597], ["Al", 0.2137, 0.0815, 0.6009], ["O", 0.4261, 0.3934, 0.6464], ["O", 0.8022, 0.1202, 0.7264], ["Ga", 0.3956, 0.3611, 0.5028], ["N", 0.8127, 0.7943, 0.8159], ["Ga", 0.7817, 0.3499, 0.6401], ["Ga", 0.1253, 0.4624, 0.5056], ["Al", 0.6004, 0.4337, 0.7729], ["Al", 0.0987, 0.8134, 0.5929], ["O", 0.0335, 0.2132, 0.9527], ["O", 0.8338, 0.5494, 0.5327], ["N", 0.2277, 0.7149, 0.6129], ["Al", 0.7231, 0.6273, 0.5035], ["O", 0.6087, 0.1651, 0.4572], ["N", 0.1139, 0.6133, 0.7002], ["N", 0.1882, 0.5952, 0.5299], ["O", 0.8075, 0.7516, 0.4833], ["Al", 0.4499, 0.601, 0.9301], ["O", 0.0511, 0.8194, 0.4778], ["Al", 0.4131, 0.8859, 0.9174], ["N", 0.4097, 0.8558, 0.6559], ["Al", 0.2761, 0.057, 0.8523], ["Al", 0.7786, 0.93, 0.7874], ["O", 0.8798, 0.9284, 0.9849], ["N", 0.7633, 0.3214, 0.4882], ["Ga", 0.1278, 0.4623, 0.7268], ["O", 0.1884, 0.1603, 0.5581], ["Al", 0.714, 0.6152, 0.6402], ["O", 0.285, 0.9303, 0.8863], ["Al", 0.2479, 0.5777, 0.5795], ["O", 0.5386, 0.9585, 0.8929], ["O", 0.7441, 0.5083, 0.9491], ["O", 0.6504, 0.9914, 0.8058], ["N", 0.6599, 0.6117, 0.4517], ["O", 0.6232, 0.008, 0.6821], ["Ga", 0.26, 0.352, 0.6385], ["O", 0.214, 0.0535, 0.7177], ["O", 0.9767, 0.5594, 0.607], ["O", 0.4183, 0.0914, 0.8302], ["O", 0.4212, 0.7333, 0.9011], ["Al", 0.6772, 0.0317, 0.9091], ["O", 0.1554, 0.7045, 0.8958], ["O", 0.2849, 0.7832, 0.48], ["Al", 0.2345, 0.6924, 0.6681], ["Ga", 0.4604, 0.2194, 0.7937], ["O", 0.4485, 0.8541, 0.8231], ["O", 0.9307, 0.3352, 0.6274], ["O", 0.1262, 0.5981, 0.9768], ["O", 0.8111, 0.2627, 0.7954], ["O", 0.0883, 0.1552, 0.4712], ["O", 0.1059, 0.9664, 0.6174], ["O", 0.5899, 0.7441, 0.7657], ["O", 0.834, 0.9489, 0.6414], ["O", 0.1529, 0.6168, 0.4383], ["O", 0.2167, 0.863, 0.55], ["O", 0.6892, 0.1097, 0.5318], ["O", 0.0321, 0.8465, 0.8572], ["O", 0.6249, 0.7269, 0.8539], ["Al", 0.0219, 0.4129, 0.5937], ["Al", 0.8353, 0.0557, 0.5279], ["Al", 0.4708, 0.724, 0.851], ["O", 0.9978, 0.5304, 0.9072], ["Ga", 0.5745, 0.9943, 0.5427], ["Al", 0.9269, 0.7011, 0.7909], ["O", 0.2699, 0.0758, 0.9601], ["O", 0.7537, 0.3932, 0.8822], ["O", 0.7001, 0.259, 0.6727], ["O", 0.885, 0.3696, 0.9848], ["Al", 0.779, 0.9949, 0.6909], ["N", 0.5602, 0.3311, 0.8189], ["Al", 0.3298, 0.8435, 0.6009], ["O", 0.6486, 0.698, 0.6832], ["O", 0.6211, 0.6597, 0.5385], ["O", 0.3492, 0.0014, 0.601], ["Ga", 0.3536, 0.5699, 0.7786]]}, "structure_after_r2scan": {"lattice_angstrom": [[11.361, 0.0, 0.0], [0.0, 11.361, 0.0], [0.0, 0.0, 32.745]], "sites_fractional": [["Ge", 0.9937, 0.0306, 0.4419], ["Ge", 0.198, 0.2476, 0.442], ["Ge", 0.014, 0.5243, 0.422], ["Ge", 0.2271, 0.7358, 0.4282], ["Ge", 0.4976, 0.0243, 0.4463], ["Ge", 0.7288, 0.2586, 0.4342], ["Ge", 0.5201, 0.5266, 0.4326], ["Ge", 0.7334, 0.7296, 0.4295], ["Ge", 0.1193, 0.3749, 0.3855], ["Ge", 0.3544, 0.1291, 0.3999], ["Ge", 0.113, 0.8898, 0.3961], ["Ge", 0.38, 0.6345, 0.3896], ["Ge", 0.6131, 0.3802, 0.3886], ["Ge", 0.8678, 0.1359, 0.3932], ["Ge", 0.6185, 0.89, 0.3973], ["Ge", 0.8729, 0.637, 0.3845], ["Ge", 0.9958, 0.2476, 0.3456], ["Ge", 0.2467, 0.0013, 0.3498], ["Ge", 0.0039, 0.7607, 0.3462], ["Ge", 0.2573, 0.5006, 0.3469], ["Ge", 0.4906, 0.2443, 0.3493], ["Ge", 0.7491, 0.0015, 0.3495], ["Ge", 0.5051, 0.759, 0.3479], ["Ge", 0.7487, 0.4991, 0.3461], ["Ge", 0.125, 0.125, 0.3036], ["Ge", 0.375, 0.375, 0.3036], ["Ge", 0.125, 0.625, 0.3036], ["Ge", 0.375, 0.875, 0.3036], ["Ge", 0.625, 0.125, 0.3036], ["Ge", 0.875, 0.375, 0.3036], ["Ge", 0.625, 0.625, 0.3036], ["Ge", 0.875, 0.875, 0.3036], ["Ge", 0.0, 0.0, 0.2602], ["Ge", 0.25, 0.25, 0.2602], ["Ge", 0.0, 0.5, 0.2602], ["Ge", 0.25, 0.75, 0.2602], ["Ge", 0.5, 0.0, 0.2602], ["Ge", 0.75, 0.25, 0.2602], ["Ge", 0.5, 0.5, 0.2602], ["Ge", 0.75, 0.75, 0.2602], ["Ge", 0.125, 0.375, 0.2168], ["Ge", 0.375, 0.125, 0.2168], ["Ge", 0.125, 0.875, 0.2168], ["Ge", 0.375, 0.625, 0.2168], ["Ge", 0.625, 0.375, 0.2168], ["Ge", 0.875, 0.125, 0.2168], ["Ge", 0.625, 0.875, 0.2168], ["Ge", 0.875, 0.625, 0.2168], ["Ge", 0.0, 0.25, 0.1735], ["Ge", 0.25, 0.0, 0.1735], ["Ge", 0.0, 0.75, 0.1735], ["Ge", 0.25, 0.5, 0.1735], ["Ge", 0.5, 0.25, 0.1735], ["Ge", 0.75, 0.0, 0.1735], ["Ge", 0.5, 0.75, 0.1735], ["Ge", 0.75, 0.5, 0.1735], ["Ge", 0.125, 0.125, 0.1301], ["Ge", 0.375, 0.375, 0.1301], ["Ge", 0.125, 0.625, 0.1301], ["Ge", 0.375, 0.875, 0.1301], ["Ge", 0.625, 0.125, 0.1301], ["Ge", 0.875, 0.375, 0.1301], ["Ge", 0.625, 0.625, 0.1301], ["Ge", 0.875, 0.875, 0.1301], ["Ge", 0.0021, 0.9951, 0.0834], ["Ge", 0.2549, 0.2445, 0.0848], ["Ge", 0.005, 0.4966, 0.0847], ["Ge", 0.2421, 0.7531, 0.0865], ["Ge", 0.5072, 0.9949, 0.0872], ["Ge", 0.7518, 0.2496, 0.0879], ["Ge", 0.501, 0.502, 0.0872], ["Ge", 0.7536, 0.746, 0.0853], ["Ge", 0.1314, 0.3705, 0.0404], ["Ge", 0.3885, 0.1171, 0.0425], ["Ge", 0.1269, 0.8673, 0.035], ["Ge", 0.3702, 0.6284, 0.047], ["Ge", 0.6291, 0.3759, 0.0453], ["Ge", 0.8721, 0.1262, 0.0436], ["Ge", 0.6248, 0.8663, 0.0426], ["Ge", 0.8814, 0.6238, 0.0397], ["Ge", 0.9877, 0.2582, 0.9999], ["Ge", 0.2933, 0.9697, 0.9991], ["Ge", 0.0223, 0.7082, 0.9896], ["Ge", 0.274, 0.4894, 0.0009], ["Ge", 0.4936, 0.2705, 0.0014], ["Ge", 0.7492, 0.996, 0.0024], ["Ge", 0.4796, 0.7549, 0.0018], ["Ge", 0.779, 0.469, 0.0022], ["Al", 0.9736, 0.9122, 0.6509], ["O", 0.4204, 0.9198, 0.738], ["N", 0.981, 0.4502, 0.4674], ["Ga", 0.2637, 0.1715, 0.6946], ["N", 0.7952, 0.6165, 0.7546], ["Al", 0.43, 0.7924, 0.7686], ["Al", 0.7482, 0.7675, 0.8676], ["Al", 0.1551, 0.7162, 0.7406], ["Al", 0.5166, 0.9635, 0.8358], ["O", 0.8017, 0.8969, 0.5441], ["Al", 0.5231, 0.4583, 0.8452], ["O", 0.4132, 0.5644, 0.8305], ["O", 0.7758, 0.892, 0.9002], ["N", 0.1895, 0.1515, 0.8791], ["Al", 0.6948, 0.7208, 0.7273], ["Al", 0.9845, 0.6614, 0.8801], ["Al", 0.4867, 0.6449, 0.5625], ["O", 0.1681, 0.4296, 0.6031], ["O", 0.8877, 0.977, 0.4792], ["N", 0.3016, 0.7007, 0.7627], ["O", 0.5587, 0.2654, 0.9519], ["O", 0.3965, 0.5134, 0.5725], ["O", 0.5496, 0.1654, 0.7441], ["O", 0.158, 0.9873, 0.8091], ["Al", 0.5066, 0.0375, 0.7171], ["Ga", 0.1273, 0.2882, 0.8635], ["Al", 0.096, 0.4803, 0.8245], ["N", 0.2285, 0.3438, 0.6957], ["O", 0.7496, 0.8655, 0.7307], ["Ga", 0.173, 0.1005, 0.7681], ["O", 0.4638, 0.4805, 0.4798], ["Al", 0.499, 0.459, 0.6109], ["Ga", 0.376, 0.434, 0.6985], ["Ga", 0.4742, 0.6975, 0.6642], ["Al", 0.0547, 0.1929, 0.5296], ["O", 0.3531, 0.591, 0.6771], ["N", 0.3888, 0.8613, 0.972], ["N", 0.0276, 0.3378, 0.8248], ["Al", 0.6764, 0.6588, 0.8018], ["O", 0.5347, 0.619, 0.6168], ["Ga", 0.7006, 0.2494, 0.8403], ["O", 0.9937, 0.7608, 0.6414], ["O", 0.4992, 0.278, 0.5301], ["O", 0.0356, 0.7703, 0.7711], ["N", 0.9854, 0.7473, 0.5509], ["O", 0.2143, 0.1728, 0.6386], ["O", 0.6731, 0.0424, 0.9587], ["O", 0.1974, 0.804, 0.6973], ["O", 0.0241, 0.1685, 0.7575], ["Al", 0.0284, 0.8913, 0.8077], ["O", 0.931, 0.1201, 0.5453], ["Al", 0.6875, 0.2228, 0.722], ["N", 0.591, 0.9282, 0.5921], ["Al", 0.8317, 0.4947, 0.9045], ["Al", 0.9262, 0.0594, 0.7408], ["Al", 0.3064, 0.9193, 0.6969], ["Ga", 0.9722, 0.6063, 0.6581], ["Ga", 0.6295, 0.381, 0.9255], ["N", 0.236, 0.3311, 0.4871], ["O", 0.3778, 0.3709, 0.9961], ["Ga", 0.1524, 0.5407, 0.9195], ["Al", 0.9071, 0.8901, 0.9336], ["N", 0.4465, 0.4505, 0.7482], ["Al", 0.8787, 0.4001, 0.5056], ["N", 0.4562, 0.9608, 0.4979], ["Al", 0.6243, 0.2255, 0.506], ["N", 0.0069, 0.3498, 0.5387], ["O", 0.0482, 0.954, 0.9216], ["Ga", 0.7401, 0.8598, 0.5948], ["O", 0.9469, 0.9745, 0.698], ["Ga", 0.4888, 0.9655, 0.6339], ["O", 0.9665, 0.7456, 0.9373], ["O", 0.1784, 0.4891, 0.7772], ["Al", 0.9422, 0.2873, 0.7838], ["O", 0.3925, 0.0681, 0.681], ["Al", 0.1281, 0.8418, 0.894], ["O", 0.9943, 0.5992, 0.8265], ["Al", 0.9121, 0.8262, 0.5057], ["O", 0.823, 0.6417, 0.8839], ["Al", 0.3386, 0.856, 0.5165], ["Al", 0.1264, 0.7286, 0.5133], ["O", 0.3016, 0.1959, 0.7654], ["O", 0.5181, 0.4805, 0.8988], ["O", 0.3029, 0.5249, 0.9452], ["O", 0.1843, 0.4486, 0.8705], ["O", 0.822, 0.532, 0.6729], ["O", 0.5291, 0.6436, 0.9674], ["O", 0.951, 0.3985, 0.7409], ["Al", 0.8881, 0.6318, 0.5686], ["O", 0.6578, 0.4454, 0.6197], ["O", 0.7732, 0.6919, 0.6032], ["O", 0.6347, 0.5118, 0.8101], ["O", 0.9092, 0.9737, 0.7859], ["Ga", 0.1296, 0.1005, 0.9294], ["Al", 0.8198, 0.4803, 0.7265], ["O", 0.6734, 0.1219, 0.8714], ["O", 0.6999, 0.3779, 0.7362], ["O", 0.4085, 0.7738, 0.5577], ["Al", 0.1983, 0.062, 0.5986], ["O", 0.4115, 0.374, 0.6436], ["O", 0.7837, 0.1003, 0.7252], ["Ga", 0.3887, 0.3581, 0.5023], ["N", 0.7972, 0.7727, 0.8138], ["Ga", 0.7727, 0.3368, 0.6388], ["Ga", 0.115, 0.4477, 0.5031], ["Al", 0.5853, 0.4116, 0.7716], ["Al", 0.085, 0.7947, 0.5915], ["O", 0.0311, 0.2089, 0.9514], ["O", 0.8209, 0.536, 0.5307], ["N", 0.214, 0.6957, 0.6112], ["Al", 0.7118, 0.6156, 0.501], ["O", 0.5943, 0.1576, 0.4557], ["N", 0.0982, 0.5923, 0.6984], ["N", 0.1749, 0.5801, 0.5285], ["O", 0.7967, 0.7406, 0.4817], ["Al", 0.439, 0.5872, 0.9297], ["O", 0.0406, 0.8021, 0.4763], ["Al", 0.3985, 0.8697, 0.9163], ["N", 0.3959, 0.836, 0.654], ["Al", 0.2607, 0.037, 0.8509], ["Al", 0.7622, 0.908, 0.7852], ["O", 0.8696, 0.9143, 0.9833], ["N", 0.7525, 0.3085, 0.4868], ["Ga", 0.1131, 0.4411, 0.7252], ["O", 0.1743, 0.1439, 0.5564], ["Al", 0.697, 0.596, 0.6371], ["O", 0.2694, 0.9108, 0.8849], ["Al", 0.235, 0.5596, 0.5776], ["O", 0.5248, 0.9394, 0.8909], ["O", 0.7332, 0.4941, 0.9486], ["O", 0.633, 0.9695, 0.8025], ["N", 0.651, 0.6036, 0.449], ["O", 0.6075, 0.9896, 0.6805], ["Ga", 0.2455, 0.3313, 0.6364], ["O", 0.1982, 0.0332, 0.7167], ["O", 0.9632, 0.5423, 0.6049], ["O", 0.4029, 0.0699, 0.8282], ["O", 0.4082, 0.7169, 0.9001], ["Al", 0.6631, 0.0126, 0.9075], ["O", 0.1433, 0.6865, 0.893], ["O", 0.2722, 0.7697, 0.4794], ["Al", 0.2186, 0.672, 0.6663], ["Ga", 0.4439, 0.2003, 0.7927], ["O", 0.4337, 0.833, 0.8213], ["O", 0.9216, 0.3184, 0.6261], ["O", 0.1145, 0.5866, 0.9759], ["O", 0.7985, 0.2454, 0.7959], ["O", 0.0806, 0.1465, 0.4697], ["O", 0.0907, 0.9471, 0.616], ["O", 0.5746, 0.7218, 0.7636], ["O", 0.8179, 0.927, 0.6399], ["O", 0.1448, 0.606, 0.4359], ["O", 0.205, 0.847, 0.5496], ["O", 0.6762, 0.095, 0.5293], ["O", 0.0152, 0.826, 0.8559], ["O", 0.6105, 0.7066, 0.852], ["Al", 0.0102, 0.3962, 0.5915], ["Al", 0.8226, 0.0412, 0.5253], ["Al", 0.456, 0.7045, 0.85], ["O", 0.9851, 0.5142, 0.9062], ["Ga", 0.5619, 0.98, 0.5405], ["Al", 0.9116, 0.6795, 0.789], ["O", 0.2592, 0.0594, 0.9576], ["O", 0.7395, 0.3763, 0.8817], ["O", 0.6891, 0.2416, 0.6695], ["O", 0.8804, 0.3629, 0.9838], ["Al", 0.7633, 0.974, 0.6892], ["N", 0.5444, 0.3118, 0.8178], ["Al", 0.3154, 0.8248, 0.5988], ["O", 0.6328, 0.6754, 0.6808], ["O", 0.6105, 0.6472, 0.5366], ["O", 0.3346, 0.983, 0.5998], ["Ga", 0.3401, 0.5486, 0.777]]}, "definitions": "The barrier for holes is the channel's valence edge less the insulator's, and that for electrons is the insulator's conduction edge less the channel's. By our own rule, the glass's valence edge passes over one filled level for every 20 anions, which in oxides usually puts it 0.2 to 0.7 eV under the highest, and with nitrogen can put it further. Its conduction edge passes over up to as many empty levels that are spread over fewer than ten atoms.", "run_times": ["r²SCAN and HSE06 on the channel's crystal in our DFT code (8 atoms): 44 s on 16 vCPUs (Intel Xeon).", "melt, quench and vibrations of the glass with PET-MAD, 6 runs (125 atoms): 2,751 to 3,594 s each on 4 vCPUs (AMD EPYC).", "r²SCAN relaxation of the glass in our DFT code, 6 runs (125 atoms): 115 to 671 s each on 16 vCPUs (AMD EPYC, Intel Xeon).", "levels of the glass in our DFT code, once with HSE06 and twice with dielectric-dependent PBE0, 6 runs (125 atoms): 242 to 431 s each on 16 vCPUs (AMD EPYC, Intel Xeon).", "melt and quench of the insulator on the channel with PET-MAD, 10 runs (261 atoms): 768 to 1,365 s each on 16 vCPUs (AMD EPYC, Intel Xeon).", "r²SCAN relaxation of the stack in our DFT code, 10 runs (261 atoms): 346 to 709 s each on 16 vCPUs (Intel Xeon)."]}